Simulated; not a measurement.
{"formula": "Au2S", "space_group": "Pn-3m", "property": "quasiparticle band gap", "method": {"name": "G₀W₀ from r²SCAN, without phonons or spin–orbit coupling, but for the values that name the coupling", "program": "dft", "known_error": "In our tests on 16 compounds of silver, whose filled d levels lie near the valence top, G₀W₀ from r²SCAN was 0.2 eV narrower than the measured gap on average."}, "notes": ["G₀W₀ from r²SCAN falls short by 0.4 eV in AgI, 0.5 in ZnO and, at worst, 1.35 in CdF₂.", "For the gap with spin–orbit coupling, each band edge is moved as the coupling moves it in r²SCAN.", "The DFT code gives the quasiparticle levels, and our own scripts extrapolate them in plane waves and k-points and interpolate them onto a denser mesh of k-points."], "caution": "The crystal's structure or ground state is in some doubt; see the notes after the results.", "values": {"band_gap_eV": 3.32, "gap_type": "direct", "valence_top_at": "Γ", "conduction_bottom_at": "Γ", "least_direct_gap_eV": 3.32, "numerical_error_eV": 0.09, "quasiparticle_weight_at_valence_top": 0.77, "quasiparticle_weight_at_conduction_bottom": 0.82, "gap_between_the_same_states_in_r²SCAN_eV": 2.44, "gap_between_the_same_states_with_bare_exchange_eV": 8.4, "band_gap_with_spin_orbit_eV": 2.88, "least_direct_gap_with_spin_orbit_eV": 2.88}, "structure": {"origin_choice": 2, "cell": {"a": 5.279}, "sites": [["Au", "4b", 0, 0, 0], ["S", "2a", 0.25, 0.25, 0.25]], "relaxed_in": "r²SCAN", "starting_structure": "a measured one from the Crystallography Open Database"}, "ground_state": {"method": "r²SCAN", "program": "dft", "energy_above_hull_meV_per_atom": 0, "band_gap_eV": 2.43, "band_gap_with_spin_orbit_eV": 2.0, "magnetic_order": "none"}, "notes_on_the_results": {"notes": ["On 32 k-points, with the screening and the empty bands cut off at 100 eV, G₀W₀'s gap is an unconverged 2.79 eV. Extrapolating the mesh, from 16 and 32 points, changes that by +0.02 eV. Extrapolating the basis, by runs with harder PAW files and cutoffs of up to 260 eV on a coarser mesh, and by a remainder that is fitted to higher cutoffs in small cells, changes it by +0.50 eV. The numerical error is about ±0.09 eV, mostly from the basis.", "The remaining notes are on the crystal's structure and ground state.", "Its volume ends 16% larger than in the measured structure from which it began, which is beyond the usual error."]}, "run_times": {"this_property": ["G₀W₀@r²SCAN quasiparticle energies with their ground state, 6 runs (6 atoms): from 8 s (4 k-points, 378 bands, 100 eV screening cutoff) to 31 s (4 k-points, 1,445 bands, 260 eV screening cutoff) on 4 vCPUs (AMD EPYC), summing to 92 s.", "r²SCAN single point with band energies (6 atoms, 54 k-points, bands at 3 k-points): 6 s on 4 vCPUs (Intel Xeon Platinum 8175M).", "r²SCAN+SOC single point with band energies (6 atoms, 54 k-points, with a search for the band edges over many further k-points): 5 s on 4 vCPUs (AMD EPYC 9R45).", "Together these used 6.9 vCPU-minutes."]}}